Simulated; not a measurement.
{"formula": "Ni2Sc2O7", "space_group": "Fd-3m", "property": "point defect", "of": {"defect": "F on O's site", "site": ["O", "48f", 0.335, 0.125, 0.125]}, "method": {"name": "HSE06 supercell at one k-point, with the atoms held where r²SCAN left them after a search in PBEsol, and corrected for its size", "program": "VASP 6.6.1, with our DFT code for the band gap and the permittivities, and pydefect 0.10.1 for the correction"}, "notes": ["Only the nearest neighbours are listed, so longer bonds may be left out. The host's Ni may turn high-spin beside a defect, which wasn't sought, so lower states may have been missed."], "caution": "Some of these results are doubtful; see the notes after them.", "values": {"host_band_gap_eV": 2.0, "stable_charges": [1, 0], "further_charges_may_be_stable": true, "transition_levels": [{"charges": "+1/0", "above_valence_band_eV": 1.24, "below_conduction_band_eV": 0.77}]}, "structure": {"origin_choice": 2, "cell": {"a": 9.449}, "sites": [["Ni", "16c", 0, 0, 0], ["Sc", "16d", 0.5, 0.5, 0.5], ["O", "8b", 0.375, 0.375, 0.375], ["O", "48f", 0.335, 0.125, 0.125]], "relaxed_in": "r²SCAN", "starting_structure": "a guess, made by putting other elements into another crystal's structure, and relaxing or resizing it with learned potentials"}, "ground_state": {"method": "r²SCAN", "program": "our DFT code", "energy_above_hull_meV_per_atom": 0, "magnetic_order": "none"}, "notes_on_the_results": {"notes": ["Charges from +1 to −1 were calculated, in a supercell of 88 atoms whose images lie 9.4 Å apart. There, at one mean-value k-point, away from Γ, VASP relaxed ten defect structures with PBEsol, and then, with r²SCAN, the best at each charge that the defect held. A relaxation stops, often at its first step in the second functional, once it is predicted to gain under 4 meV more in the first or 8 meV in the second, and that gain is counted. One that runs out of steps may have up to 50 meV left. The size correction (after Kumagai and Oba) uses a static permittivity of 22. Of two sites it is on the one that is lowest at a charge of +1, by 0.13 eV in PBEsol. Its other charges were started only there, and on another site its levels may differ.", "VASP then ran HSE06 on three of the defect's structures and on the perfect cell, with the atoms held. Those are the states that were stable in r²SCAN or might become so, and the hybrid hasn't tested any other charge. The valence-band top is the perfect cell's highest level, moved by r²SCAN's step from its k-point to the true top, and the gap of 2.0 eV is HSE06's by our DFT code.", "As the Fermi level rises through the gap, the defect's charge goes from +1 to 0. (+1/0) lies 1.24 eV above the valence-band top and 0.77 eV below the conduction-band bottom. No negative state was found to be stable in the gap.", "Counting from the valence-band top, the study from r²SCAN's energies, in the same gap, has (+1/0) at 1.63 eV.", "At a charge of +1, it has 2 Ni at 1.90 Å and 2 Sc at 2.48 Å, where O had 2 Ni at 1.85 Å and 2 Sc at 2.29 Å. At a charge of 0, with one unpaired electron and 60% of the atoms' spin on one Ni, it has 2 Ni at 1.87 to 1.97 Å and 2 Sc at 2.42 Å, where O had 2 Ni at 1.85 Å and 2 Sc at 2.29 Å.", "At a charge of 0, HSE06 leaves a force of 1.2 eV/Å, net of any in the perfect cell, on an atom, so that state might gain up to some tenths of an eV by relaxing.", "This method has missed carriers that trap themselves on low-spin Co in its oxides, so it may miss one on Ni here, and a level near a band edge may in truth be deeper. At a charge of −1 the extra electrons spread widely from each of the search's usual starting structures that settled in PBEsol, whose conduction band lies too low. A DX centre isn't ruled out.", "The remaining notes are on the crystal's structure and ground state.", "At its size, the gap in r²SCAN is typically 20 to 40% too narrow, by our tests, and can be under half the real one."], "on_the_method": {"known_error": "Twenty donors' levels were 0.13 eV from measured ones on average, but the eight deeper than 0.1 eV were 0.3 off and the worst 1.2."}}, "run_times": {"this_property": ["Our DFT code, r²SCAN single point (22 atoms, 4×4×4 k-mesh): 8 s on 4 vCPUs (Intel Xeon).", "Our DFT code, HSE06 single point (22 atoms, 4×4×4 k-mesh): 49 s on 16 vCPUs (Intel Xeon).", "Our DFT code, r²SCAN single point with band energies (22 atoms, 5×5×5 k-mesh, bands at 4 k-points): 10 s on 4 vCPUs (Intel Xeon).", "Our DFT code, r²SCAN DFPT Γ-point phonons, permittivity and Born charges with their ground state (22 atoms, 5×5×5 k-mesh, further k-points of its own for the field's response): 97 s on 16 vCPUs (Intel Xeon).", "pydefect, finite-size charge corrections, 14 runs: 2 to 5 s each on 4 vCPUs, summing to 34 s.", "Its runs, timed or not, include those on the perfect crystal, and the semilocal search for the defect's structures."]}}